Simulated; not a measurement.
{"formula": "Nb2WRh9", "space_group": "P4/mmm", "property": "relaxed structure and formation energy", "method": {"name": "r²SCAN", "program": "dft", "known_error": "On alloys and other crystals with few anions or none in our tests, it missed measured formation enthalpies by 0.05 eV per atom and volumes by 1.5% on average. Its competing phases and elements may have used any of our builds. Put on one zero, their energies agreed within 0.13 meV per atom in nine of ten, but about one magnetic run in fifty ended in another state."}, "notes": ["A learned potential took the relaxation's first steps, and DFT finished it. No distortion of lower symmetry was looked for, except any that an order of spins or orbitals brings, so the crystal may be unstable against one.", "The values with spin–orbit coupling rest on a further run, with no atom moved. All the others leave it out.", "The hull is built from a list of measured and predicted phases of these elements, in the same method. Most of those were relaxed by a learned potential and then loosely by DFT, which in a few left the potential's cell as it was.", "In our tests the cohesive energies of 22 transition metals missed by 0.4 eV per atom on average, and a compound carries its elements' errors in proportion.", "The states at the Fermi level are averaged over about 0.1 eV.", "A label such as Rh1 counts that element's sites, in the structure's order.", "The formation energy is relative to bcc Nb, bcc W and fcc Rh.", "Our list of phases has no other structure of this formula, so none was compared."], "values": {"formation_energy_eV_per_atom": -0.468, "energy_above_hull_meV_per_atom": 13, "cohesive_energy_eV_per_atom": 6.28, "band_gap_eV": 0.0, "states_at_fermi_level_per_eV_per_atom": 0.51, "unenhanced_sommerfeld_coefficient_mJ_per_K2_per_mol_of_atoms": 1.21, "density_g_per_cm3": 12.51, "volume_Å3_per_atom": 14.33, "magnetic_order": "none", "formation_energy_with_spin_orbit_eV_per_atom": -0.464, "band_gap_with_spin_orbit_eV": 0.0, "states_at_fermi_level_with_spin_orbit_per_eV_per_atom": 0.52, "dimensions_of_bonding": 3, "is_polar": false, "nearest_neighbours_Å": {"Rh–Rh": 2.69, "W–Rh": 2.69, "Nb–Rh": 2.72}, "neighbours": {"Nb": "12 Rh (4 at 2.72, 4 at 2.73 and 4 at 2.77 Å) [cuboctahedron]", "W": "12 Rh (8 at 2.69 and 4 at 2.73 Å) [cuboctahedron]", "Rh1": "8 Rh at 2.69 Å and 4 W at 2.73 Å [cuboctahedron]", "Rh2": "4 Nb at 2.72 Å and 8 Rh (4 at 2.73 and 4 at 2.74 Å) [cuboctahedron]", "Rh3": "4 Nb at 2.73 Å and 8 Rh (4 at 2.74 and 4 at 2.75 Å) [cuboctahedron]", "Rh4": "2 W at 2.69 Å, 8 Rh (2 at 2.69, 4 at 2.73 and 2 at 2.75 Å) and 2 Nb at 2.77 Å [cuboctahedron]"}, "shortest_distances_of_other_pairs_Å": {"Nb–Nb": 3.83, "W–W": 3.86, "Nb–W": 3.87}, "lowest_mixture_of_other_formulas": [{"formula": "NbRh3", "space_group": "P6_3/mmc", "share_of_atoms": 0.667, "formation_energy_eV_per_atom": -0.582, "structure_is_from": "the Materials Project"}, {"formula": "WRh3", "space_group": "P6_3/mmc", "share_of_atoms": 0.333, "formation_energy_eV_per_atom": -0.28, "structure_is_from": "the Materials Project"}], "energy_above_that_mixture_meV_per_atom": 13}, "structure": {"cell": {"a": 3.855, "c": 11.572}, "sites": [["Nb", "2g", 0, 0, 0.3345], ["W", "1a", 0, 0, 0], ["Rh", "1c", 0.5, 0.5, 0], ["Rh", "2e", 0, 0.5, 0.5], ["Rh", "2h", 0.5, 0.5, 0.3315], ["Rh", "4i", 0, 0.5, 0.1622]], "relaxed_in": "r²SCAN", "before_relaxation": {"source": "a calculated one from the Alexandria database", "space_group": "P4/mmm", "cell": {"a": 3.892, "c": 11.679}, "sites": [["Nb", "2g", 0, 0, 0.3344], ["W", "1a", 0, 0, 0], ["Rh", "1c", 0.5, 0.5, 0], ["Rh", "2e", 0, 0.5, 0.5], ["Rh", "2h", 0.5, 0.5, 0.3314], ["Rh", "4i", 0, 0.5, 0.1623]]}}, "notes_on_the_results": {"notes": ["No lower state came from starting with parallel spins."]}, "run_times": {"relaxation_and_ground_state": ["The learned potential PET-MAD, first guess at the structure, which DFT may not use (12 atoms): 14 s on 4 vCPUs (AMD EPYC).", "r²SCAN single point, 5 runs (12 atoms): from 12 s (243 k-points, light settings) to 26 s (486 k-points) on 4 vCPUs (Intel Xeon), summing to 1.7 min.", "r²SCAN relaxation, 2 runs (12 atoms, 4 steps): 10 s (256 k-points) and 10 s (486 k-points) on 16 vCPUs (Intel Xeon).", "r²SCAN single point with band energies (12 atoms, 256 k-points, bands at 126 k-points): 6 s on 16 vCPUs (AMD EPYC).", "r²SCAN single point with density of states (12 atoms, 128 k-points, 1,024-point k-mesh for the density of states): 32 s on 4 vCPUs (Intel Xeon).", "r²SCAN+SOC single point with density of states (12 atoms, 128 k-points, 1,024-point k-mesh for the density of states): 86 s on 16 vCPUs (AMD EPYC).", "Together these used 40 vCPU-minutes."]}}